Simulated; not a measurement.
{"formula": "C10H12N2O2", "space_group": "P-1", "property": "electric field gradients and quadrupole couplings", "method": {"name": "r²SCAN+rVV10", "program": "dft", "known_error": "In our tests on 74 crystals, 83 quadrupole couplings of various elements lay typically 10% from the measured ones, and within 25% four times in five, though small ones can be far off."}, "notes": ["The gradients are for atoms at rest. Vzz is the tensor's principal value of largest size. A coupling is the size of eQVzz/h, for the isotope's tabulated quadrupole moment Q (Stone, IAEA, INDC(NDS)-0833, 2021). A site's number counts its element's sites in the structure's order.", "Our tests had no ²H, and no ¹⁴N in a molecule. Where water or a CH₃, NH₃ or NH₄ group turns, a measured coupling is an average, and can be far smaller.", "The remaining notes are on the crystal's structure and ground state.", "In a crystal of molecules, the gap in r²SCAN+rVV10 was typically 35 to 45% narrower than by G₀W₀ in our tests."], "values": {"sites": {"C1": {"Vzz_1e21_V_per_m2": 2.4, "asymmetry": 0.44}, "C2": {"Vzz_1e21_V_per_m2": 0.99, "asymmetry": 0.58}, "C3": {"Vzz_1e21_V_per_m2": 1.81, "asymmetry": 0.5}, "C4": {"Vzz_1e21_V_per_m2": 4.73, "asymmetry": 0.1}, "C5": {"Vzz_1e21_V_per_m2": 3.66, "asymmetry": 0.56}, "C6": {"Vzz_1e21_V_per_m2": 2.91, "asymmetry": 0.24}, "C7": {"Vzz_1e21_V_per_m2": -3.42, "asymmetry": 0.14}, "C8": {"Vzz_1e21_V_per_m2": 2.52, "asymmetry": 0.08}, "C9": {"Vzz_1e21_V_per_m2": 3.05, "asymmetry": 0.16}, "C10": {"Vzz_1e21_V_per_m2": 1.91, "asymmetry": 0.3}, "H1": {"Vzz_1e21_V_per_m2": 2.73, "asymmetry": 0.03, "isotope": "2H", "quadrupole_coupling_size_MHz": 0.189, "highest_NQR_line_MHz": 0.143}, "H2": {"Vzz_1e21_V_per_m2": 2.68, "asymmetry": 0.08, "isotope": "2H", "quadrupole_coupling_size_MHz": 0.185, "highest_NQR_line_MHz": 0.142}, "H3": {"Vzz_1e21_V_per_m2": 2.86, "asymmetry": 0.03, "isotope": "2H", "quadrupole_coupling_size_MHz": 0.198, "highest_NQR_line_MHz": 0.15}, "H4": {"Vzz_1e21_V_per_m2": 2.75, "asymmetry": 0.09, "isotope": "2H", "quadrupole_coupling_size_MHz": 0.19, "highest_NQR_line_MHz": 0.147}, "H5": {"Vzz_1e21_V_per_m2": 2.9, "asymmetry": 0.06, "isotope": "2H", "quadrupole_coupling_size_MHz": 0.2, "highest_NQR_line_MHz": 0.153}, "H6": {"Vzz_1e21_V_per_m2": 2.76, "asymmetry": 0.03, "isotope": "2H", "quadrupole_coupling_size_MHz": 0.191, "highest_NQR_line_MHz": 0.144}, "H7": {"Vzz_1e21_V_per_m2": 2.72, "asymmetry": 0.07, "isotope": "2H", "quadrupole_coupling_size_MHz": 0.188, "highest_NQR_line_MHz": 0.144}, "H8": {"Vzz_1e21_V_per_m2": 2.86, "asymmetry": 0.08, "isotope": "2H", "quadrupole_coupling_size_MHz": 0.198, "highest_NQR_line_MHz": 0.152}, "H9": {"Vzz_1e21_V_per_m2": 2.6, "asymmetry": 0.25, "isotope": "2H", "quadrupole_coupling_size_MHz": 0.18, "highest_NQR_line_MHz": 0.146}, "H10": {"Vzz_1e21_V_per_m2": 2.91, "asymmetry": 0.06, "isotope": "2H", "quadrupole_coupling_size_MHz": 0.201, "highest_NQR_line_MHz": 0.154}, "H11": {"Vzz_1e21_V_per_m2": 2.94, "asymmetry": 0.09, "isotope": "2H", "quadrupole_coupling_size_MHz": 0.203, "highest_NQR_line_MHz": 0.157}, "H12": {"Vzz_1e21_V_per_m2": 2.73, "asymmetry": 0.06, "isotope": "2H", "quadrupole_coupling_size_MHz": 0.188, "highest_NQR_line_MHz": 0.144}, "O1": {"Vzz_1e21_V_per_m2": 17.2, "asymmetry": 0.66, "isotope": "17O", "quadrupole_coupling_size_MHz": 10.7, "highest_NQR_line_MHz": 2.99}, "O2": {"Vzz_1e21_V_per_m2": -14.1, "asymmetry": 0.37, "isotope": "17O", "quadrupole_coupling_size_MHz": 8.74, "highest_NQR_line_MHz": 2.56}, "N1": {"Vzz_1e21_V_per_m2": -10.7, "asymmetry": 0.35, "Vzz_axis": "at 41° to its shortest bond (to C)", "isotope": "14N", "quadrupole_coupling_size_MHz": 5.27, "highest_NQR_line_MHz": 4.42}, "N2": {"Vzz_1e21_V_per_m2": -7.81, "asymmetry": 0.75, "Vzz_axis": "at 87° to the line to its nearest atom, an H", "isotope": "14N", "quadrupole_coupling_size_MHz": 3.86, "highest_NQR_line_MHz": 3.62}}}, "structure": {"cell": {"a": 5.254, "b": 7.996, "c": 11.089, "alpha": 78.23, "beta": 77.26, "gamma": 90.31}, "sites": [["C", "2i", 0.0307, 0.2768, 0.3428], ["C", "2i", 0.1342, 0.7071, 0.2845], ["C", "2i", 0.2586, 0.1973, 0.2831], ["C", "2i", 0.2724, 0.3728, 0.9498], ["C", "2i", 0.3063, 0.6331, 0.3707], ["C", "2i", 0.2972, 0.9495, 0.8344], ["C", "2i", 0.3408, 0.2314, 0.1499], ["C", "2i", 0.3774, 0.9864, 0.7032], ["C", "2i", 0.4019, 0.0865, 0.354], ["C", "2i", 0.4378, 0.8426, 0.9081], ["H", "2i", 0.072, 0.3247, 0.6718], ["H", "2i", 0.0941, 0.6583, 0.7167], ["H", "2i", 0.1884, 0.6573, 0.1986], ["H", "2i", 0.1311, 0.4579, 0.9157], ["H", "2i", 0.1219, 1.0032, 0.8803], ["H", "2i", 0.1629, 0.8466, 0.2616], ["H", "2i", 0.2691, 0.2546, 0.9152], ["H", "2i", 0.2692, 0.072, 0.6466], ["H", "2i", 0.3476, 0.5864, 0.5541], ["H", "2i", 0.3323, 0.0572, 0.4557], ["H", "2i", 0.374, 0.8167, 1.01], ["H", "2i", 0.467, 0.4356, 0.9151], ["O", "2i", 0.1976, 0.3403, 0.0848], ["O", "2i", 0.5057, 0.5584, 0.3342], ["N", "2i", 0.0203, 0.7277, 0.5374], ["N", "2i", 0.2398, 0.6496, 0.4927]], "relaxed_in": "r²SCAN+rVV10", "starting_structure": "a measured one from the Crystallography Open Database"}, "ground_state": {"method": "r²SCAN+rVV10", "program": "dft", "energy_above_hull_meV_per_atom": 220, "magnetic_order": "none"}, "notes_on_the_results": {"notes": ["By Löwdin's projections, N1's p orbital along the axis of Vzz holds 1.58 electrons, and the two across it 1.09 each on average; N2's p orbital along the axis of Vzz holds 1.56 electrons, and the two across it 1.18 each on average. These counts move charge from anions to cations, so they compare only between sites with like neighbours, and to about 0.03 electron. In our tests such counts followed large changes of a gradient, but not always those of about 10%.", "The remaining notes are on the crystal's structure and ground state.", "Its volume ends 9% smaller than in the measured structure from which it began. The calculation leaves out thermal and zero-point expansion."]}, "run_times": {"this_property": ["r²SCAN+rVV10 single point with electric field gradients (52 atoms, 96 k-points): 17 s on 16 vCPUs (AMD EPYC).", "r²SCAN+rVV10 single point (52 atoms, 96 k-points): 36 s on 16 vCPUs (AMD EPYC).", "Together these used 14 vCPU-minutes."]}}